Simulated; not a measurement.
{"formula": "Rb4PtO4", "space_group": "I4/m", "property": "band gap", "method": {"name": "HSE06, without phonons or spin–orbit coupling", "program": "dft", "known_error": "In our one test on a magnet of a 4d or 5d metal HSE06's gap was about 2 eV wider than the measured one, and in 44 magnetic insulators of 3d metals it missed by 0.7 eV on average."}, "notes": ["The least direct gap is taken within one spin.", "HSE06's band edges were sought on its k-mesh, at points where the ground state's bands lie at or near their edges, and where its own levels pointed to a narrower gap. So a place that symmetry doesn't fix is usually taken from those bands, and is only rough.", "HSE06 with spin–orbit coupling isn't set up here for magnets.", "Spin–orbit coupling, which is left out, may change this gap.", "Coordinates of k are in the reciprocal axes of the conventional cell.", "The remaining notes are on the crystal's structure and ground state.", "Without a U, r²SCAN can turn an insulating oxide or halide with moments into a metal.", "The magnetic orders were compared without spin–orbit coupling, which is strong on Pt, and can change which is lowest.", "r²SCAN can give a metal moments that are too large, or that the real one lacks, and can choose the wrong order."], "caution": "Some of these results are doubtful; see the notes after them.", "structure": {"cell": {"a": 8.158, "c": 5.597}, "sites": [["Rb", "8h", 0.2066, 0.4079, 0], ["Pt", "2a", 0, 0, 0], ["O", "8h", 0.0724, 0.7726, 0]], "relaxed_in": "r²SCAN", "starting_structure": "a calculated one from the Alexandria database"}, "values": {"band_gap_eV": 0.93, "gap_type": "indirect", "valence_top_at": "zone-boundary point k = (0.5, 0.5, 0)", "conduction_bottom_at": "zone-boundary point k = (0.5, 0, 0.5)", "least_direct_gap_eV": 1.3, "least_direct_gap_at": "near k = (0.4, 0.33, 0.33)", "band_gap_with_spin_orbit_eV": null, "sizes_of_the_largest_moments_within_atomic_spheres_μB": {"Pt": 0.71, "O": 0.32}}, "ground_state": {"method": "r²SCAN", "program": "dft", "energy_above_hull_meV_per_atom": 9, "band_gap_eV": 0.0, "band_gap_with_spin_orbit_eV": 0.0, "magnetic_order": "ferromagnetic", "kind_of_order_is_decided_in_this_method": false}, "notes_on_the_results": {"notes": ["Both edges belong to the minority spin.", "HSE06's state is the lower of two that were found with the d or f orbitals filled differently, by 22 meV per atom.", "HSE06 can hold up moments and open a false gap in a compound of a 4d or 5d metal that is really a metal, as many ruthenates and molybdates are.", "The structure was relaxed as a metal's, since r²SCAN leaves it no gap.", "The remaining notes are on the crystal's structure and ground state.", "The crystal lies 9 meV per atom above another structure of this formula, one built by analogy with a form of Cs₄IrO₄, in space group C2/m.", "The magnetic order is undecided, since the lowest states are too close to rank with confidence.", "The Pt ions lie on a symmetry axis and, by a rough count from the net moment, may have their d level partly filled. Uniform strains that split it led to no clearly lower state, but no run started from a Jahn–Teller distortion that alternates from ion to ion. So r²SCAN could have missed a gap that needs such a distortion, or an order of the orbitals or charges."]}, "run_times": {"this_property": ["HSE06 single point with band energies (9 atoms, 5×5×5 k-mesh, bands at 9 k-points, spin-polarised): 5.9 min on 16 vCPUs (Intel Xeon).", "PBEsol+U single point, 2 runs (9 atoms, 3×3×3 k-mesh, spin-polarised): 9 to 12 s each on 4 vCPUs (Intel Xeon).", "PBEsol+U search for the lowest filling of the orbitals (9 atoms, 3×3×3 k-mesh, spin-polarised, light settings): 94 s on 4 vCPUs (Intel Xeon).", "PBEsol+U single point (9 atoms, 3×3×3 k-mesh, spin-polarised): 15 s on 4 vCPUs (Intel Xeon).", "HSE06 single point with band energies, 2 runs (9 atoms, 5×5×5 k-mesh, spin-polarised): 93 s (bands at 9 k-points) and 2.8 min (bands at 16 k-points) on 16 vCPUs.", "Together these used 2.9 vCPU-hours."]}}